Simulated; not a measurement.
{"formula": "GdIrSi", "space_group": "Pnma", "property": "relaxed structure and formation energy", "method": {"name": "r²SCAN", "program": "dft", "known_error": "On alloys and other crystals with few anions or none in our tests, it missed measured formation enthalpies by 0.05 eV per atom and volumes by 1.5% on average. Its competing phases and elements may have used one too. Put on one zero, their energies agreed within 0.13 meV per atom in nine of ten, but about one magnetic run in fifty ended in another state."}, "notes": ["A learned potential took the relaxation's first steps, and DFT finished it. No distortion of lower symmetry was looked for, except any that an order of spins or orbitals brings, so the crystal may be unstable against one.", "The values with spin–orbit coupling rest on a further run, with no atom moved and the spins started along c. All the others leave it out.", "The hull is built from a list of measured and predicted phases of these elements, in the same method. Most of those were relaxed by a learned potential and then loosely by DFT, which in a few left the potential's cell as it was.", "In our tests the cohesive energies of 22 transition metals missed by 0.4 eV per atom on average, and a compound carries its elements' errors in proportion.", "The states at the Fermi level are averaged over about 0.1 eV.", "The formation energy is relative to ferromagnetic hcp Gd, fcc Ir and diamond Si.", "r²SCAN can choose the wrong magnetic order in a metal."], "caution": "Some of these results are doubtful; see the notes after them.", "structure": {"cell": {"a": 7.021, "b": 4.288, "c": 7.24}, "sites": [["Gd", "4c", 0.0077, 0.25, 0.1808], ["Ir", "4c", 0.3498, 0.25, 0.9298], ["Si", "4c", 0.1962, 0.25, 0.61]], "relaxed_in": "r²SCAN", "before_relaxation": {"source": "a calculated one from the Open Quantum Materials Database", "space_group": "Pnma", "cell": {"a": 6.958, "b": 4.286, "c": 7.405}, "sites": [["Gd", "4c", 0.003, 0.25, 0.1853], ["Ir", "4c", 0.3445, 0.25, 0.9295], ["Si", "4c", 0.1989, 0.25, 0.6072]]}}, "values": {"formation_energy_eV_per_atom": -1.057, "energy_above_hull_meV_per_atom": 10, "cohesive_energy_eV_per_atom": 6.33, "band_gap_eV": 0.0, "states_at_fermi_level_per_eV_per_atom": 0.33, "unenhanced_sommerfeld_coefficient_mJ_per_K2_per_mol_of_atoms": 0.78, "density_g_per_cm3": 11.51, "volume_Å3_per_atom": 18.16, "magnetic_order": "ferromagnetic", "kind_of_order_is_decided_in_this_method": false, "net_moment_μB_per_formula_unit": 7.2, "formation_energy_with_spin_orbit_eV_per_atom": -1.055, "band_gap_with_spin_orbit_eV": 0.0, "states_at_fermi_level_with_spin_orbit_per_eV_per_atom": 0.34, "dimensions_of_bonding": 3, "is_polar": false, "nearest_neighbours_Å": {"Ir–Si": 2.45, "Gd–Ir": 2.97}, "neighbours": {"Gd": "6 Ir (4 at 2.97 to 3.03 and 2 at 3.40 Å), 6 Si at 2.99 to 3.38 Å and 4 Gd (2 at 3.39 and 2 at 3.65 Å)", "Ir": "4 Si (1 at 2.45, 2 at 2.53 and 1 at 2.55 Å), 6 Gd (4 at 2.97 to 3.03 and 2 at 3.40 Å) and 2 Ir at 3.17 Å", "Si": "4 Ir (1 at 2.45, 2 at 2.53 and 1 at 2.55 Å) and 6 Gd at 2.99 to 3.38 Å"}, "shortest_distances_of_other_pairs_Å": {"Si–Si": 3.84}, "lowest_mixture_of_other_formulas": [{"formula": "Gd3Ir2Si2", "space_group": "Cmcm", "share_of_atoms": 0.583, "formation_energy_eV_per_atom": -1.005, "structure_is_by_analogy": true}, {"formula": "GdIr2Si2", "space_group": "I4/mmm", "share_of_atoms": 0.417, "formation_energy_eV_per_atom": -1.153, "structure_is_from": "the Materials Project"}], "energy_above_that_mixture_meV_per_atom": 10}, "notes_on_the_results": {"notes": ["Learned potentials relaxed some other structures of this formula and put them higher, and DFT didn't calculate them, so one may still be lower. The nearest are in space groups P4/nmm and P2_13, and are estimated to lie about 30 and 45 meV per atom higher.", "The relaxed crystal is itself among the listed phases, one built by analogy with a form of TbIrSi.", "The magnetic order is undecided, since the lowest states are too close to rank with confidence."]}, "run_times": {"relaxation_and_ground_state": ["r²SCAN single point (12 atoms, 48 k-points, spin-polarised): 24 s on 4 vCPUs (AMD EPYC).", "r²SCAN single point, 17 runs (spin-polarised): from 13 s (12 atoms, 192 k-points, light settings) to 53 s (24 atoms, 96 k-points, light settings) on 16 vCPUs (AMD EPYC), summing to 7.6 min.", "r²SCAN relaxation, 2 runs (spin-polarised): 34 s (12 atoms, 200 k-points, 7 steps) and 93 s (24 atoms, 216 k-points, 6 steps) on 16 vCPUs (AMD EPYC).", "r²SCAN single point with band energies (12 atoms, 432 k-points, bands at 198 k-points, spin-polarised): 32 s on 16 vCPUs (AMD EPYC).", "r²SCAN single point with density of states (12 atoms, 108 k-points, 864-point k-mesh for the density of states, spin-polarised): 19 s on 16 vCPUs (AMD EPYC).", "r²SCAN+SOC single point with density of states (12 atoms, 108 k-points, 864-point k-mesh for the density of states): 5.3 min on 16 vCPUs (AMD EPYC).", "Together these used 4.2 vCPU-hours."]}}